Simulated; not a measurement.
{"formula": "KNaN", "space_group": "C2/m", "property": "band gap", "method": {"name": "HSE06, without phonons or spin–orbit coupling", "program": "dft", "known_error": "In our tests HSE06 left no gap in two magnets that are measured to have one of about 1 eV or more."}, "notes": ["The calculation keeps the crystal's symmetry, so it could miss a gap that needs orbitals or charges to order, or atoms to pair.", "The remaining notes are on the crystal's structure and ground state.", "r²SCAN+rVV10 can give a metal moments that are too large, or that the real one lacks, and can choose the wrong order."], "values": {"band_gap_eV": 0.0, "sizes_of_the_largest_moments_within_atomic_spheres_μB": {"N": 0.2}}, "structure": {"cell": {"a": 25.909, "b": 3.514, "c": 3.878, "beta": 95.44}, "sites": [["K", "4i", 0.0639, 0, 0.1379], ["Na", "4i", 0.3019, 0, 0.2829], ["N", "4i", 0.4836, 0, 0.3792]], "relaxed_in": "r²SCAN+rVV10", "starting_structure": "a calculated one from the Alexandria database"}, "ground_state": {"method": "r²SCAN+rVV10", "program": "dft", "energy_above_hull_meV_per_atom": 33, "band_gap_eV": 0.0, "magnetic_order": "antiferromagnetic"}, "run_times": {"this_property": ["HSE06 single point with band energies (12 atoms, 48 k-points, bands at 8 k-points, spin-polarised): 61 s on 16 vCPUs (Intel Xeon)."]}}